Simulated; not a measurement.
{"formula": "Zr5Sn3B", "space_group": "P6_3/mcm", "property": "phonon-limited electrical resistivity", "method": {"name": "Harmonic phonons and their coupling to the electrons by linear response in PBEsol, with spin–orbit coupling, and then the Boltzmann equation, whose result our own script scales to the converged plasma energy", "program": "dft", "known_error": "In our tests on 16 heavy metals it gave 0.6 to 1.3 times the measured resistivities, and typically 0.85 times."}, "notes": ["The mesh of phonons stands for a supercell 12 Å wide. The electrons' smearing of 0.4 eV, with which the phonons were calculated, can hide a weak charge-density wave. For the sums over the Fermi surface, the phonons and their coupling were interpolated onto a much denser mesh.", "The resistivity that is given without an axis is the inverse of the conductivity's mean over directions, the mean free path is a mean too, and the plasma energy a root mean square.", "In our tests on 19 superconductors, which were without spin–orbit coupling, λ in PBEsol missed the value inferred from experiment by a factor of 1.4 on average.", "It's in PBEsol since we don't run r²SCAN's linear response with spin–orbit coupling."], "caution": "Some of these results are doubtful; see the notes after them.", "values": {"resistivity_300K_microohm_cm": 63, "resistivity_by_axis_300K_microohm_cm": {"a": 130, "c": 32}, "resistivity_rise_300K_percent_per_K": 0.37, "resistivity_77K_microohm_cm": 10, "resistivity_of_8nm_wire_along_best_of_three_axes_300K_microohm_cm": 37, "current_weighted_mean_free_path_300K_nm": 4.0, "drude_lifetime_300K_fs": 11, "electronic_thermal_conductivity_by_wiedemann_franz_300K_W_per_m_K": 12, "plasma_energy_eV": 2.6, "plasma_energy_by_axis_eV": {"a": 1.8, "c": 3.8}, "root_mean_square_fermi_speed_1e6_m_per_s": 0.29, "states_of_both_spins_at_fermi_level_per_eV_per_atom": 0.61, "electron_phonon_coupling_lambda": 0.37, "transport_electron_phonon_coupling": 0.38, "phonon_energy_below_which_half_of_the_transport_coupling_lies_meV": 16, "phonon_energy_below_which_half_of_the_resistivity_at_77K_lies_meV": 12}, "structure": {"cell": {"a": 8.552, "c": 5.829}, "sites": [["Zr", "4d", "1/3", "2/3", 0], ["Zr", "6g", 0.2295, 0, 0.25], ["Sn", "6g", 0.6013, 0, 0.25], ["B", "2b", 0, 0, 0]], "relaxed_in": "r²SCAN", "starting_structure": "a calculated one from the Materials Project"}, "ground_state": {"method": "r²SCAN", "program": "dft", "energy_above_hull_meV_per_atom": 0, "magnetic_order": "none"}, "notes_on_the_results": {"notes": ["The values aren't for the structure given, but for the one to which it relaxes again in PBEsol without spin–orbit coupling, where its volume is 3.1% smaller.", "In μΩ cm, the resistivity is 1207 times the transport coupling, λ_tr, over the square of the plasma energy in eV, times 0.94 for how fully 300 K excites the phonons, and times 1.01 for the rest: the current favours the states that scatter least, and the bands change within kT of the Fermi level. The rise with temperature and the value at 77 K are by Ziman's formula, which at 77 K lay 10 to 80% above the full Boltzmann equation in our tests.", "The wire is a square one along c, the best of three directions at right angles, whose walls scatter every electron diffusely. Wires in other directions may differ: in our two tests on cubic metals, they gave up to 7% more in NiAl, and about twice as much in ReO₃.", "The mean free path isn't scaled to the converged plasma energy, and its convergence with the mesh for the Fermi surface wasn't checked. With an eighth of the points on the mesh for the Fermi surface, the resistivity comes out 1% lower, and the wire's differs by 2%. The full mesh's density of states is within 3% of the converged one. The phonons' own mesh wasn't refined."]}, "run_times": {"this_property": ["PBEsol single point, 2 runs (18 atoms): 8 s (36 k-points) and 49 s (324 k-points) on 4 vCPUs.", "PBEsol relaxation (18 atoms, 175 k-points, 6 steps): 11 s on 16 vCPUs (AMD EPYC).", "PBEsol+SOC DFPT electron–phonon coupling with its ground state, Boltzmann resistivity and Eliashberg equations (18 atoms, 6×6×6 k-mesh, 2×2×2 q-mesh, 14×14×14 fine k- and q-mesh): 1.8 h on 60 vCPUs (Intel Xeon).", "Together these used 106 vCPU-hours."]}}